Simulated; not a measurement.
{"formula": "CaAg(CO3)2", "space_group": "C2/c", "property": "refractive index and optical absorption", "method": {"name": "r²SCAN by independent particles, moved to HSE06's gap, without excitons, local fields, phonons or spin–orbit coupling", "program": "dft", "known_error": "We have no test on magnets, and in our tests on 54 other crystals with direct gaps over 1.2 eV, it missed the refractive index measured below the gap by 3% on average."}, "notes": ["The onsets share the error of HSE06's gap. We have no test on such magnets, and in our tests on 44 magnetic insulators of 3d metals HSE06 missed the measured gap by 0.7 eV on average.", "The remaining notes are on the crystal's structure and ground state.", "r²SCAN can choose the wrong magnetic order, or give one to a crystal that really has none."], "caution": "Some of these results are doubtful; see the notes after them.", "values": {"refractive_index_at_long_wavelengths": 2.22, "electronic_permittivity": 5.06, "refractive_index_at_589_nm": 2.56, "refractive_index_at_589_nm_by_polarisation": {"along b": 1.49, "at 11° from a": 2.28, "at 29° from c": 3.83}, "birefringence_at_long_wavelengths": 0.832, "birefringence_at_589_nm": 2.343, "abbe_number": null, "onset_of_direct_absorption_at_1_per_μm_eV": 1.5, "onset_above_band_gap_eV": 0.0, "onset_of_direct_absorption_at_10_per_μm_eV": 1.7, "direct_absorption_at_589_nm_per_μm": 25, "efficiency_of_an_ideal_solar_cell_0.5_μm_thick_by_direct_absorption_percent": 32.0}, "structure": {"cell": {"a": 7.992, "b": 10.203, "c": 6.332, "beta": 107.69}, "sites": [["Ag", "4e", 0, 0.1122, 0.25], ["Ca", "4e", 0, 0.5944, 0.25], ["C", "8f", 0.2464, 0.1504, 0.7335], ["O", "8f", 0.1263, 0.4089, 0.1277], ["O", "8f", 0.1287, 0.0783, 0.5974], ["O", "8f", 0.2335, 0.2751, 0.7286]], "relaxed_in": "r²SCAN", "starting_structure": "a calculated one from the Alexandria database"}, "ground_state": {"method": "r²SCAN", "program": "dft", "energy_above_hull_meV_per_atom": 35, "magnetic_order": "antiferromagnetic"}, "notes_on_the_results": {"notes": ["Every transition is moved up by 1.19 eV, which makes the least direct gap 1.50 eV, as in HSE06. That is also its band gap.", "The transition across r²SCAN's least direct gap is weak: its Kane energy 2|p|²/m is 0.08 eV, as a mean over polarisations. No transition at that point up to 3.0 eV higher has a mean Kane energy of 1 eV.", "Some polarisation reaches 1 per μm at 1.50 eV, and at 1.67 eV all of them do, a spread of 0.17 eV. The first polarisation lies nearly perpendicular to the ab plane and the last at 4° from a, 89° apart.", "Up to 9 eV, the mean ε₂, smoothed, has peaks of 6.8 at 2.1 eV, 0.92 at 4.5 eV and 3.1 at 8.8 eV.", "Light of 589 nm lies above the direct gap, so the index there is the real part of a complex one, which we haven't tested and which can change fast with the wavelength. The mean index doesn't rise from 656 nm to 486, where it is 2.40 and 1.12, so it has no Abbe number.", "The mean indices, the absorption, its onsets and the efficiency are from n and k averaged over the three principal polarisations, whose permittivities are the eigenvalues of the complex tensor. The electronic permittivity is the mean of those eigenvalues in the static limit, and so needn't be the mean index squared. At 589 nm the three polarisations have indices of 1.49, 2.31 and 3.87, and coefficients 4πk/λ of 19, 4.5 and 52 per μm. The principal polarisations aren't all linear here, so their indices differ from those of linear ones, which give the birefringence. The onsets that are given for single polarisations are for linear ones, which needn't be these. Where the polarisations differ much, a real film or powder can be far from their mean, depending on its grains' size and orientation.", "Sunlight (AM1.5G) offers 29.0 mA/cm² above the band gap of 1.50 eV, of which a film 500 nm thick on a mirror, with no reflection at its front, absorbs 28.9. With only the radiative loss of a perfect absorber with that gap, a film's efficiency would be 32.0%. That is as uncertain as the absorption near the edge.", "The shift exceeds the gap that it corrects, so the strength of the absorption near the edge is uncertain. Where that absorption is strong, the index is uncertain too, even at long wavelengths. In a magnet one shift for all transitions is crude, and those within an ion's own shell, which colour many such crystals, are missing. Local fields, which are strong in a molecule or a molecular ion, would lower the index most along its bonds, and can halve the birefringence, though they hardly changed a carbonate's.", "The remaining notes are on the crystal's structure and ground state.", "Without a U, the gap in r²SCAN of a compound with moments on an open d shell can be several times too narrow."]}, "run_times": {"this_property": ["HSE06 single point with band energies (40 atoms, 20 k-points, bands at 6 k-points, spin-polarised): 62 s on 32 vCPUs (AMD EPYC).", "r²SCAN single point with independent-particle optics, 2 runs (40 atoms, 90 k-points, spin-polarised): 94 s (1 k-point for the optics, 66 empty bands) and 46 min (130 empty bands) on 16 vCPUs (AMD EPYC).", "Together these used 13 vCPU-hours."]}}